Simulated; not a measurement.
{"formula": "BaTe", "space_group": "Fm-3m", "property": "point defect", "of": {"defect": "interstitial Te"}, "method": {"name": "DD-RSH-CAM supercell at one k-point, with the atoms held where r²SCAN+rVV10 left them after a search in PBEsol, and corrected for its size", "program": "VASP 6.6.1, with our DFT code for the band gap and the permittivities, and pydefect 0.10.1 for the correction", "known_error": "This sort of defect wasn't checked systematically, but donors' levels deeper than 0.1 eV were 0.4 eV from measured ones on average, and anion vacancies' 0.2 eV."}, "notes": ["Charges from +2 to −2 were calculated, in a supercell of 54 atoms whose images lie 14.9 Å apart. There, at one mean-value k-point, away from Γ, VASP relaxed 13 defect structures with PBEsol, and then, with r²SCAN+rVV10, the best at each charge that the defect held. A relaxation stops, often at its first step in the second functional, once it is predicted to gain under 4 meV more in the first or 8 meV in the second, and that gain is counted. One that runs out of steps may have up to 50 meV left. The size correction (after Kumagai and Oba) uses a static permittivity of 11.1.", "VASP then ran DD-RSH-CAM on six of the defect's structures and on the perfect cell, with the atoms held. Those are the states that were stable in r²SCAN or might become so, and the hybrid hasn't tested any other charge. The valence-band top is the perfect cell's highest level, moved by r²SCAN's step from its k-point to the true top, and the gap of 2.8 eV is DD-RSH-CAM's by our DFT code. These values leave out spin–orbit coupling, which narrows the ground state's gap by 0.26 eV. DD-RSH-CAM's share of exact exchange falls from 100% at short range to 19% at long range, which is the inverse of the crystal's electronic permittivity, and is half way between at 0.4 Å.", "Only the nearest neighbours are listed, so longer bonds may be left out.", "The remaining notes are on the crystal's structure and ground state.", "The gap in r²SCAN+rVV10 is typically 20 to 30% too narrow, by our tests.", "With spin–orbit coupling a gap in r²SCAN+rVV10 is usually too narrow, so it needn't be nearer the real one than the gap without."], "caution": "Some of these results are doubtful; see the notes after them.", "structure": {"cell": {"a": 7.016}, "sites": [["Ba", "4a", 0, 0, 0], ["Te", "4b", 0.5, 0.5, 0.5]], "relaxed_in": "r²SCAN+rVV10", "starting_structure": "a measured one from the Crystallography Open Database"}, "values": {"host_band_gap_eV": 2.76, "stable_charges": [2, 0, -2], "further_charges_may_be_stable": true, "transition_levels": [{"charges": "+2/0", "above_valence_band_eV": 0.51, "below_conduction_band_eV": 2.25}, {"charges": "0/-2", "above_valence_band_eV": 2.7, "below_conduction_band_eV": 0.06}]}, "ground_state": {"method": "r²SCAN+rVV10", "program": "our DFT code", "energy_above_hull_meV_per_atom": 0, "magnetic_order": "none"}, "notes_on_the_results": {"notes": ["As the Fermi level rises through the gap, the defect's charge goes from +2 to 0, then −2. (+2/0) lies 0.51 eV above the valence-band top and 2.25 eV below the conduction-band bottom. It takes more than one electron at once, but there the charge +1 lies 0.04 eV higher, so near that a negative U isn't shown. (0/−2) lies 2.70 eV above the valence-band top and 0.06 eV below the conduction-band bottom. It takes more than one electron at once (negative U), and there the charge −1 lies 0.21 eV higher.", "Counting from the valence-band top, the study from r²SCAN+rVV10's energies, in HSE06's gap of 2.3 eV, has (+2/+1) at 0.27 eV; (+1/0) at 0.29 eV. That puts (+2/+1) 2.03 eV and (+1/0) 2.01 eV below HSE06's conduction-band bottom.", "At a charge of −2, it has 4 Ba at 3.14 to 3.17 Å and 4 Te at 3.43 to 3.50 Å. At a charge of 0, it has 2 Te at 2.95 Å and 2 Ba at 3.13 Å. At a charge of +2, it has 3 Te at 2.90 to 2.94 Å and 2 Ba at 3.17 to 3.51 Å, and one Ba atom has moved 0.9 Å away from it.", "That near the conduction-band bottom, and at so high a charge, (0/−2) may not lie in the gap at all, given the error of the correction for the cell's size."]}, "run_times": {"this_property": ["Our DFT code, r²SCAN DFPT permittivity and Born charges with their ground state (2 atoms, 6×6×6 k-mesh, further k-points of its own for the field's response): 15 s on 4 vCPUs (Intel Xeon).", "Our DFT code, RPA@r²SCAN dielectric matrix at one q-point with its ground state (2 atoms, 2×2×2 k-mesh, 775 empty bands, 150 eV screening cutoff): 5 s on 4 vCPUs (AMD EPYC).", "Our DFT code, DD-RSH-CAM single point (2 atoms, 5×5×5 k-mesh): 5 s on 16 vCPUs (AMD EPYC).", "Our DFT code, DD-RSH-CAM's screened stand-in single point with band energies (2 atoms, 5×5×5 k-mesh, bands at 1 k-point): 33 s on 16 vCPUs (Intel Xeon).", "Our DFT code, r²SCAN single point, 2 runs (2 atoms): 5 s (5×5×5 k-mesh) and 5 s (432 k-points) on 4 vCPUs (AMD EPYC).", "Our DFT code, r²SCAN single point with band energies, 4 runs (2 atoms): from 3 s (5×5×5 k-mesh, bands at 12 k-points) to 5 s (6×6×6 k-mesh, bands at 4 k-points) on 4 vCPUs, summing to 16 s.", "Our DFT code, HSE06 single point with band energies (2 atoms, 5×5×5 k-mesh, bands at 1 k-point): 9 s on 16 vCPUs (AMD EPYC).", "Our DFT code, r²SCAN DFPT Γ-point phonons, permittivity and Born charges with their ground state (2 atoms, 6×6×6 k-mesh, further k-points of its own for the field's response): 11 s on 4 vCPUs (Intel Xeon 6975P-C).", "pydefect, finite-size charge corrections, 25 runs: 2 to 7 s each on 4 vCPUs, summing to 82 s.", "Its runs, timed or not, include those on the perfect crystal, and the semilocal search for the defect's structures."]}}